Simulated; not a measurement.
{"formula": "Mg2ZnAs2", "space_group": "Ibam", "property": "band gap under pressure", "method": {"name": "r²SCAN, from cells of slightly less and more volume with the shape and atoms relaxed, at 0 K", "program": "dft", "known_error": "In our tests of r²SCAN on nine mostly stiff crystals without moments, the gap's dE/d ln V was on average 1.0 eV from the measured one and its dE/dP 7 meV per GPa, though a soft crystal's error per GPa can be many times that."}, "caution": "The crystal's structure or ground state is in some doubt; see the notes after the results.", "structure": {"cell": {"a": 6.477, "b": 11.012, "c": 5.532}, "sites": [["Mg", "8j", 0.1549, 0.368, 0], ["Zn", "4a", 0, 0, 0.25], ["As", "8j", 0.242, 0.1299, 0]], "relaxed_in": "r²SCAN", "starting_structure": "a guess, made by putting other elements into another crystal's structure, and relaxing or resizing it with learned potentials"}, "values": {"gap_slope_with_pressure_meV_per_GPa": 23.7, "gap_slope_with_log_volume_eV": -1.52, "least_direct_gap_slope_with_log_volume_eV": -1.58, "hydrostatic_bulk_modulus_GPa": 64.3}, "ground_state": {"method": "r²SCAN", "program": "dft", "energy_above_hull_meV_per_atom": 83, "band_gap_eV": 0.25, "magnetic_order": "none"}, "notes_on_the_results": {"notes": ["With 1% less and more volume (steps of 0.01 in ln V), and the shape and atoms relaxed, the pressure changes by +0.66 and −0.63 GPa, which is a bulk modulus of 64.3 GPa. Each 1% of volume changes a by 0.36%, b by 0.31% and c by 0.33%.", "The r²SCAN gap changes by +15 meV when squeezed and by −16 meV when stretched, so dE/d ln V is −1.52 eV and dE/dP is 23.7 meV per GPa.", "The least direct gap changes by +15 meV when squeezed and by −16 meV when stretched, so its dE/d ln V is −1.58 eV and its dE/dP is 24.6 meV per GPa.", "The remaining notes are on the crystal's structure and ground state.", "Another structure of this formula, one from the Materials Project in space group P3m1, lies 74 meV per atom below the crystal.", "In r²SCAN, a gap as narrow as this crystal's is often half the real one, or less."]}, "run_times": {"this_property": ["r²SCAN relaxation in a fixed cell, 8 runs (10 atoms, 240 k-points): from 6 s (1 step) to 15 s (3 steps) on 16 vCPUs, summing to 72 s.", "r²SCAN single point with band energies, 3 runs (10 atoms, 128 k-points, bands at 118 k-points): 6 to 14 s each on 16 vCPUs (AMD EPYC), summing to 30 s.", "Together these used 27 vCPU-minutes."]}}